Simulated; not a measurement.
{"formula": "Na3VSi4O11·H2O", "space_group": "P-1", "property": "refractive index and optical absorption", "method": {"name": "r²SCAN+U by independent particles, moved to HSE06's gap, without excitons, local fields, phonons or spin–orbit coupling", "program": "dft", "known_error": "We have no test on magnets, and in our tests on 54 other crystals with direct gaps over 1.2 eV, it missed the refractive index measured below the gap by 3% on average."}, "notes": ["In a magnet one shift for all transitions is crude, and those within an ion's own shell, which colour many such crystals, are missing.", "The onsets share the error of HSE06's gap. In our tests on seven magnetic oxides of Ti or V, HSE06's gap was 0.9 to 2.2 eV wider than the measured one.", "Coordinates of k are in the reciprocal axes of the conventional cell.", "The remaining notes are on the crystal's structure and ground state.", "In our tests on oxides, the gap in r²SCAN with a U missed measured ones by 0.5 eV on average, and was about as often too wide as too narrow.", "r²SCAN+U can choose the wrong magnetic order, or give one to a crystal that really has none."], "caution": "Some of these results are doubtful; see the notes after them.", "structure": {"cell": {"a": 7.501, "b": 8.685, "c": 9.053, "alpha": 62.59, "beta": 83.56, "gamma": 88.32}, "sites": [["Na", "2i", 0.1324, 0.6015, 0.1761], ["Na", "2i", 0.1583, 0.1477, 0.5769], ["Na", "2i", 0.3539, 0.2613, 0.8737], ["V", "1a", 0, 0, 0], ["V", "1e", 0.5, 0.5, 0], ["H", "2i", 0.2982, 0.524, 0.4636], ["H", "2i", 0.3987, 0.436, 0.3615], ["Si", "2i", 0.1019, 0.2528, 0.1709], ["Si", "2i", 0.2364, 0.9085, 0.3049], ["Si", "2i", 0.2801, 0.7093, 0.6796], ["Si", "2i", 0.3854, 0.907, 0.8462], ["O", "2i", 0.0576, 0.2128, 0.0223], ["O", "2i", 0.0696, 0.6646, 0.761], ["O", "2i", 0.1023, 0.8378, 0.2254], ["O", "2i", 0.139, 0.0654, 0.3381], ["O", "2i", 0.2332, 0.0328, 0.8629], ["O", "2i", 0.2694, 0.3816, 0.1213], ["O", "2i", 0.2816, 0.7505, 0.484], ["O", "2i", 0.2869, 0.4311, 0.4339], ["O", "2i", 0.346, 0.8887, 0.678], ["O", "2i", 0.4, 0.7178, 0.9991], ["O", "2i", 0.4084, 0.5519, 0.7693], ["O", "2i", 0.4255, 0.9847, 0.1893]], "relaxed_in": "r²SCAN+U (U = 1 eV on V)", "starting_structure": "a calculated one from the Materials Project"}, "values": {"refractive_index_at_long_wavelengths": 1.56, "electronic_permittivity": 2.44, "refractive_index_at_589_nm": 1.58, "refractive_index_at_589_nm_by_polarisation": {"at 37° from c": 1.56, "at 41° from b": 1.58, "at 49° from b": 1.59}, "birefringence_at_long_wavelengths": 0.028, "birefringence_at_589_nm": 0.03, "abbe_number": 58, "onset_of_direct_absorption_at_1_per_μm_eV": 3.55, "onset_above_band_gap_eV": 0.15, "onset_of_direct_absorption_at_10_per_μm_eV": 5.94, "direct_absorption_at_589_nm_per_μm": 0, "efficiency_of_an_ideal_solar_cell_0.5_μm_thick_by_direct_absorption_percent": 0.5}, "ground_state": {"method": "r²SCAN+U", "program": "dft", "energy_above_hull_meV_per_atom": 4, "magnetic_order": "ferromagnetic", "kind_of_order_is_decided_in_this_method": false}, "notes_on_the_results": {"notes": ["Every transition is moved up by 1.66 eV, which makes the least direct gap 3.40 eV, as in HSE06. That is also its band gap.", "The transition across r²SCAN+U's least direct gap, at a point near k = (−0.29, 0.17, 0.47), is forbidden or nearly so: its Kane energy 2|p|²/m is under 0.01 eV. No transition at that point up to 3.0 eV higher has a mean Kane energy of 1 eV.", "Some polarisation reaches 1 per μm at 3.52 eV, but from 3.91 to 5.19 eV none does, and only at 6.24 eV do they all. The first polarisation lies at 43° from a and the last at 34° from c, 63° apart. In between, the strongest absorption falls back to 0.00 per μm, at 4.05 eV.", "Up to 10 eV, the mean ε₂, smoothed by 0.1 eV, has peaks of 0.48 at 6.1 eV and 1.5 at 9.0 eV.", "A weaker band lies below the main absorption, and the onset at 1 per μm may be either's.", "The remaining notes are on the crystal's structure and ground state.", "The magnetic order is undecided, since the lowest states are too close to rank with confidence."]}, "run_times": {"this_property": ["HSE06 single point with band energies (44 atoms, 18 k-points, bands at 8 k-points, spin-polarised): 95 s on 32 vCPUs (Intel Xeon).", "r²SCAN+U single point with independent-particle optics (44 atoms, 96 k-points, 48-point k-mesh for the optics, 260 bands, k·p interpolation between the k-points, spin-polarised): 3.4 min on 16 vCPUs (Intel Xeon).", "r²SCAN+U single point with independent-particle optics (44 atoms, 96 k-points, 1 k-point for the optics, 70 empty bands, spin-polarised): 2.2 min on 16 vCPUs (AMD EPYC).", "Together these used 2.3 vCPU-hours."]}}